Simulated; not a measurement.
{"material": "amorphous Ba₀.₅Zr₀.₅O₁.₂₉N₀.₁₄ on 4H-SiC", "family": "amorphous insulators on GaN and silicon carbide", "design": {"channel": "4H-SiC", "host": "Zr", "guest": "Ba", "share": 0.5, "nitrogen": 0.1}, "what": "one periodic stack of amorphous Ba₀.₅Zr₀.₅O₁.₂₉N₀.₁₄ and 4H-SiC(0001), with two interfaces", "formula": "Ba18Zr18C120H24N6O57Si120", "method": "Quenched from the melt with the learned potential PET-MAD, and partly relaxed in r²SCAN with the channel's inner planes held. The barriers use this stack's line-up, HSE06 edges for the channel, and dielectric-dependent PBE0 edges for the vibrating glass. The channel is two mirrored halves, whose backs are capped with hydrogen and face each other across a gap.", "check_against_measurements": {"summary": "Barriers for holes were compared with 18 photoemission values from three groups, mostly of simple oxides on GaN. A change of insulator within one group's values was 0.63 eV off, against 1.03 eV for predicting no change, but among the metal oxides alone it was hardly better than predicting no change. Barriers for electrons failed the same check (1.6 eV off, no better than no change), and oxynitrides, the interface's own dipole and the other properties are unchecked.", "properties": {"barrier for holes": {"bar": "missed, with an error in a change of 0.63 eV, where 0.5 was allowed and predicting no change gives 1.03", "least_change_taken_as_resolved": "0.65 eV"}}, "failed": {"barrier for electrons": "an error in a change of 1.63 eV, against a bar of 0.50 and 1.60 for predicting no change"}}, "known_limit": "Against 12 measured cases on GaN and SiC, ten of this method's conduction edges were within about 0.8 eV, as often high as low. MgO's was about 3 eV too low, and that of an oxide of Al and Ti 1.5 eV too high. So a change in the barrier for electrons between insulators was no better than predicting none.", "caveats": ["By our own rule, a cell is partly crystallised if its cations' strongest Bragg peak is over half a perfect crystal's. Glassy ones have 0.15 to 0.4 of it, and some lie between.", "The hybrid's gaps of these glasses can miss those of real films by about 2 eV either way. Silica's is 9.9 eV against a measured 8.9 (Afanas'ev and Stesmans, 2000), and MgO's barriers on GaN are 2.3 eV for holes and 0.1 for electrons, against a measured 1.2 and 2.8 (Supardan and colleagues, 2019)."], "quench_ps": 13.8, "partly_crystallised": false, "strongest_bragg_peak_of_the_cations": 0.38, "barriers_ev": {"electrons": -0.441, "holes": 1.777}, "r2scan_gap_at_one_k_point_ev": 1.363, "largest_force_left_ev_angstrom": 0.3, "structure_from_learned_potential": {"lattice_angstrom": [[9.228, 5.328, 0.0], [-9.228, 5.328, 0.0], [0.0, 0.0, 49.102]], "sites_fractional": [["Si", 0.0091, 0.5054, 0.5596], ["Si", 0.1719, 0.8372, 0.5602], ["Si", 0.0004, 0.9986, 0.5592], ["Si", 0.1665, 0.3337, 0.5586], ["Si", 0.339, 0.6706, 0.5564], ["Si", 0.3313, 0.1738, 0.5591], ["Si", 0.5016, 0.5007, 0.548], ["Si", 0.666, 0.8377, 0.5602], ["Si", 0.5026, 0.0051, 0.5578], ["Si", 0.6656, 0.3357, 0.5592], ["Si", 0.8352, 0.6644, 0.5593], ["Si", 0.8324, 0.1682, 0.5608], ["C", 0.1713, 0.671, 0.5453], ["C", 0.3344, 0.0057, 0.5463], ["C", 0.1636, 0.1663, 0.5454], ["C", 0.3337, 0.5001, 0.544], ["C", 0.5037, 0.8376, 0.5448], ["C", 0.5006, 0.3335, 0.544], ["C", 0.6697, 0.6703, 0.5465], ["C", 0.8339, 0.0015, 0.5468], ["C", 0.6696, 0.1713, 0.5457], ["C", 0.8367, 0.5008, 0.5464], ["C", 0.0006, 0.8321, 0.5462], ["C", 0.9999, 0.3344, 0.5465], ["Si", 0.167, 0.6679, 0.5071], ["Si", 0.3328, 0.0006, 0.5075], ["Si", 0.1652, 0.1656, 0.5072], ["Si", 0.3319, 0.4994, 0.5055], ["Si", 0.501, 0.835, 0.5068], ["Si", 0.4999, 0.3316, 0.5057], ["Si", 0.6688, 0.669, 0.5064], ["Si", 0.8334, 0.001, 0.5078], ["Si", 0.668, 0.1678, 0.5074], ["Si", 0.8348, 0.5001, 0.5076], ["Si", 0.0007, 0.8331, 0.5076], ["Si", 0.9989, 0.3327, 0.5077], ["C", 0.1667, 0.5, 0.4941], ["C", 0.3333, 0.8333, 0.4941], ["C", 0.1667, 1.0, 0.4941], ["C", 0.3333, 0.3333, 0.4941], ["C", 0.5, 0.6667, 0.4941], ["C", 0.5, 0.1667, 0.4941], ["C", 0.6667, 0.5, 0.4941], ["C", 0.8333, 0.8333, 0.4941], ["C", 0.6667, 1.0, 0.4941], ["C", 0.8333, 0.3333, 0.4941], ["C", 0.0, 0.6667, 0.4941], ["C", 0.0, 0.1667, 0.4941], ["Si", 0.1667, 0.5, 0.4556], ["Si", 0.3333, 0.8333, 0.4556], ["Si", 0.1667, 1.0, 0.4556], ["Si", 0.3333, 0.3333, 0.4556], ["Si", 0.5, 0.6667, 0.4556], ["Si", 0.5, 0.1667, 0.4556], ["Si", 0.6667, 0.5, 0.4556], ["Si", 0.8333, 0.8333, 0.4556], ["Si", 0.6667, 1.0, 0.4556], ["Si", 0.8333, 0.3333, 0.4556], ["Si", 0.0, 0.6667, 0.4556], ["Si", 0.0, 0.1667, 0.4556], ["C", 0.1667, 0.6667, 0.4427], ["C", 0.3333, 0.0, 0.4427], ["C", 0.1667, 0.1667, 0.4427], ["C", 0.3333, 0.5, 0.4427], ["C", 0.5, 0.8333, 0.4427], ["C", 0.5, 0.3333, 0.4427], ["C", 0.6667, 0.6667, 0.4427], ["C", 0.8333, 0.0, 0.4427], ["C", 0.6667, 0.1667, 0.4427], ["C", 0.8333, 0.5, 0.4427], ["C", 0.0, 0.8333, 0.4427], ["C", 0.0, 0.3333, 0.4427], ["Si", 0.1667, 0.6667, 0.4043], ["Si", 0.3333, 0.0, 0.4043], ["Si", 0.1667, 0.1667, 0.4043], ["Si", 0.3333, 0.5, 0.4043], ["Si", 0.5, 0.8333, 0.4043], ["Si", 0.5, 0.3333, 0.4043], ["Si", 0.6667, 0.6667, 0.4043], ["Si", 0.8333, 0.0, 0.4043], ["Si", 0.6667, 0.1667, 0.4043], ["Si", 0.8333, 0.5, 0.4043], ["Si", 0.0, 0.8333, 0.4043], ["Si", 0.0, 0.3333, 0.4043], ["C", 1.0, 0.5, 0.3916], ["C", 0.1667, 0.8333, 0.3916], ["C", 0.0, 0.0, 0.3916], ["C", 0.1667, 0.3333, 0.3916], ["C", 0.3333, 0.6667, 0.3916], ["C", 0.3333, 0.1667, 0.3916], ["C", 0.5, 0.5, 0.3916], ["C", 0.6667, 0.8333, 0.3916], ["C", 0.5, 1.0, 0.3916], ["C", 0.6667, 0.3333, 0.3916], ["C", 0.8333, 0.6667, 0.3916], ["C", 0.8333, 0.1667, 0.3916], ["Si", 1.0, 0.5, 0.353], ["Si", 0.1667, 0.8333, 0.353], ["Si", 0.0, 0.0, 0.353], ["Si", 0.1667, 0.3333, 0.353], ["Si", 0.3333, 0.6667, 0.353], ["Si", 0.3333, 0.1667, 0.353], ["Si", 0.5, 0.5, 0.353], ["Si", 0.6667, 0.8333, 0.353], ["Si", 0.5, 1.0, 0.353], ["Si", 0.6667, 0.3333, 0.353], ["Si", 0.8333, 0.6667, 0.353], ["Si", 0.8333, 0.1667, 0.353], ["C", 0.1667, 0.6667, 0.3402], ["C", 0.3333, 0.0, 0.3402], ["C", 0.1667, 0.1667, 0.3402], ["C", 0.3333, 0.5, 0.3402], ["C", 0.5, 0.8333, 0.3402], ["C", 0.5, 0.3333, 0.3402], ["C", 0.6667, 0.6667, 0.3402], ["C", 0.8333, 0.0, 0.3402], ["C", 0.6667, 0.1667, 0.3402], ["C", 0.8333, 0.5, 0.3402], ["C", 0.0, 0.8333, 0.3402], ["C", 0.0, 0.3333, 0.3402], ["H", 0.1667, 0.6667, 0.3184], ["H", 0.3333, 0.0, 0.3184], ["H", 0.1667, 0.1667, 0.3184], ["H", 0.3333, 0.5, 0.3184], ["H", 0.5, 0.8333, 0.3184], ["H", 0.5, 0.3333, 0.3184], ["H", 0.6667, 0.6667, 0.3184], ["H", 0.8333, 0.0, 0.3184], ["H", 0.6667, 0.1667, 0.3184], ["H", 0.8333, 0.5, 0.3184], ["H", 0.0, 0.8333, 0.3184], ["H", 0.0, 0.3333, 0.3184], ["Si", 0.9795, 0.4833, 0.9967], ["Si", 0.1731, 0.8293, 0.0], ["Si", 0.9993, 0.0063, 0.0012], ["Si", 0.1614, 0.3331, 0.9998], ["Si", 0.3439, 0.6641, 0.9987], ["Si", 0.3257, 0.1643, 0.998], ["Si", 0.5109, 0.487, 1.0], ["Si", 0.6648, 0.8567, 0.0008], ["Si", 0.5226, 0.0044, 0.0005], ["Si", 0.6529, 0.3583, 0.9988], ["Si", 0.8278, 0.6727, 0.9985], ["Si", 0.8128, 0.1508, 0.0022], ["C", 0.1647, 0.6565, 0.0102], ["C", 0.3397, 0.0003, 0.0099], ["C", 0.1645, 0.1679, 0.0129], ["C", 0.3359, 0.4949, 0.0113], ["C", 0.4948, 0.8317, 0.0149], ["C", 0.484, 0.3199, 0.0162], ["C", 0.6638, 0.6756, 0.011], ["C", 0.8359, 0.0005, 0.0154], ["C", 0.665, 0.1831, 0.013], ["C", 0.8296, 0.5082, 0.0123], ["C", 0.0038, 0.8367, 0.0113], ["C", 0.9909, 0.3252, 0.0122], ["Si", 0.1659, 0.6642, 0.05], ["Si", 0.3357, 0.0009, 0.0502], ["Si", 0.1672, 0.1677, 0.0512], ["Si", 0.3343, 0.4988, 0.0505], ["Si", 0.4987, 0.8326, 0.0522], ["Si", 0.497, 0.3304, 0.0525], ["Si", 0.6659, 0.6686, 0.0505], ["Si", 0.8341, 0.9999, 0.0527], ["Si", 0.6661, 0.1712, 0.0513], ["Si", 0.8328, 0.5015, 0.0506], ["Si", 0.0006, 0.8334, 0.0507], ["Si", 0.9982, 0.3319, 0.0508], ["C", 0.1667, 0.5, 0.064], ["C", 0.3333, 0.8333, 0.064], ["C", 0.1667, 1.0, 0.064], ["C", 0.3333, 0.3333, 0.064], ["C", 0.5, 0.6667, 0.064], ["C", 0.5, 0.1667, 0.064], ["C", 0.6667, 0.5, 0.064], ["C", 0.8333, 0.8333, 0.064], ["C", 0.6667, 1.0, 0.064], ["C", 0.8333, 0.3333, 0.064], ["C", 0.0, 0.6667, 0.064], ["C", 0.0, 0.1667, 0.064], ["Si", 0.1667, 0.5, 0.1026], ["Si", 0.3333, 0.8333, 0.1026], ["Si", 0.1667, 1.0, 0.1026], ["Si", 0.3333, 0.3333, 0.1026], ["Si", 0.5, 0.6667, 0.1026], ["Si", 0.5, 0.1667, 0.1026], ["Si", 0.6667, 0.5, 0.1026], ["Si", 0.8333, 0.8333, 0.1026], ["Si", 0.6667, 1.0, 0.1026], ["Si", 0.8333, 0.3333, 0.1026], ["Si", 0.0, 0.6667, 0.1026], ["Si", 0.0, 0.1667, 0.1026], ["C", 0.1667, 0.6667, 0.1154], ["C", 0.3333, 0.0, 0.1154], ["C", 0.1667, 0.1667, 0.1154], ["C", 0.3333, 0.5, 0.1154], ["C", 0.5, 0.8333, 0.1154], ["C", 0.5, 0.3333, 0.1154], ["C", 0.6667, 0.6667, 0.1154], ["C", 0.8333, 0.0, 0.1154], ["C", 0.6667, 0.1667, 0.1154], ["C", 0.8333, 0.5, 0.1154], ["C", 0.0, 0.8333, 0.1154], ["C", 0.0, 0.3333, 0.1154], ["Si", 0.1667, 0.6667, 0.1538], ["Si", 0.3333, 0.0, 0.1538], ["Si", 0.1667, 0.1667, 0.1538], ["Si", 0.3333, 0.5, 0.1538], ["Si", 0.5, 0.8333, 0.1538], ["Si", 0.5, 0.3333, 0.1538], ["Si", 0.6667, 0.6667, 0.1538], ["Si", 0.8333, 0.0, 0.1538], ["Si", 0.6667, 0.1667, 0.1538], ["Si", 0.8333, 0.5, 0.1538], ["Si", 0.0, 0.8333, 0.1538], ["Si", 0.0, 0.3333, 0.1538], ["C", 1.0, 0.5, 0.1665], ["C", 0.1667, 0.8333, 0.1665], ["C", 0.0, 0.0, 0.1665], ["C", 0.1667, 0.3333, 0.1665], ["C", 0.3333, 0.6667, 0.1665], ["C", 0.3333, 0.1667, 0.1665], ["C", 0.5, 0.5, 0.1665], ["C", 0.6667, 0.8333, 0.1665], ["C", 0.5, 1.0, 0.1665], ["C", 0.6667, 0.3333, 0.1665], ["C", 0.8333, 0.6667, 0.1665], ["C", 0.8333, 0.1667, 0.1665], ["Si", 1.0, 0.5, 0.2051], ["Si", 0.1667, 0.8333, 0.2051], ["Si", 0.0, 0.0, 0.2051], ["Si", 0.1667, 0.3333, 0.2051], ["Si", 0.3333, 0.6667, 0.2051], ["Si", 0.3333, 0.1667, 0.2051], ["Si", 0.5, 0.5, 0.2051], ["Si", 0.6667, 0.8333, 0.2051], ["Si", 0.5, 1.0, 0.2051], ["Si", 0.6667, 0.3333, 0.2051], ["Si", 0.8333, 0.6667, 0.2051], ["Si", 0.8333, 0.1667, 0.2051], ["C", 0.1667, 0.6667, 0.218], ["C", 0.3333, 0.0, 0.218], ["C", 0.1667, 0.1667, 0.218], ["C", 0.3333, 0.5, 0.218], ["C", 0.5, 0.8333, 0.218], ["C", 0.5, 0.3333, 0.218], ["C", 0.6667, 0.6667, 0.218], ["C", 0.8333, 0.0, 0.218], ["C", 0.6667, 0.1667, 0.218], ["C", 0.8333, 0.5, 0.218], ["C", 0.0, 0.8333, 0.218], ["C", 0.0, 0.3333, 0.218], ["H", 0.1667, 0.6667, 0.2397], ["H", 0.3333, 0.0, 0.2397], ["H", 0.1667, 0.1667, 0.2397], ["H", 0.3333, 0.5, 0.2397], ["H", 0.5, 0.8333, 0.2397], ["H", 0.5, 0.3333, 0.2397], ["H", 0.6667, 0.6667, 0.2397], ["H", 0.8333, 0.0, 0.2397], ["H", 0.6667, 0.1667, 0.2397], ["H", 0.8333, 0.5, 0.2397], ["H", 0.0, 0.8333, 0.2397], ["H", 0.0, 0.3333, 0.2397], ["Zr", 0.4301, 0.3039, 0.8328], ["O", 0.1777, 0.8322, 0.966], ["Ba", 0.8298, 0.408, 0.8303], ["O", 0.3488, 0.4207, 0.8495], ["O", 0.0319, 0.5198, 0.5927], ["O", 0.9784, 0.6638, 0.8565], ["Ba", 0.0993, 0.0693, 0.7412], ["O", 0.9467, 0.4609, 0.7419], ["O", 0.2156, 0.578, 0.8856], ["N", 0.7115, 0.062, 0.852], ["O", 0.8505, 0.1125, 0.7089], ["O", 0.4066, 0.3185, 0.658], ["O", 0.2986, 0.946, 0.6802], ["O", 0.1433, 0.608, 0.8186], ["O", 0.9463, 0.936, 0.8636], ["Ba", 0.8223, 0.3914, 0.6256], ["Zr", 0.857, 0.9632, 0.6836], ["O", 0.5392, 0.0573, 0.8062], ["O", 0.0872, 0.0017, 0.9181], ["O", 0.6473, 0.3441, 0.5914], ["Zr", 0.8474, 0.2149, 0.7443], ["O", 0.2981, 0.1623, 0.9644], ["O", 0.0789, 0.8101, 0.7671], ["O", 0.9936, 0.0182, 0.9674], ["O", 0.9983, 0.8979, 0.653], ["Zr", 0.2057, 0.3869, 0.8814], ["O", 0.7897, 0.9945, 0.6485], ["Ba", 0.1667, 0.6095, 0.9381], ["O", 0.5011, 0.2011, 0.8579], ["O", 0.7166, 0.6612, 0.8888], ["Ba", 0.6378, 0.7515, 0.7479], ["O", 0.2406, 0.5323, 0.642], ["Zr", 0.9126, 0.108, 0.8603], ["O", 0.8234, 0.0277, 0.7633], ["O", 0.8333, 0.7081, 0.9653], ["N", 0.3113, 0.3343, 0.9106], ["Ba", 0.0725, 0.9281, 0.8166], ["Zr", 0.5025, 0.0144, 0.8443], ["Zr", 0.6356, 0.9827, 0.6202], ["O", 0.6072, 0.4452, 0.8161], ["O", 0.0175, 0.2221, 0.9028], ["Zr", 0.1964, 0.6979, 0.8543], ["O", 0.002, 0.9855, 0.5929], ["O", 0.0591, 0.6893, 0.6437], ["O", 0.6595, 0.8375, 0.5932], ["O", 0.9707, 0.8242, 0.7107], ["O", 0.0425, 0.3179, 0.8516], ["O", 0.0981, 0.1327, 0.6882], ["Ba", 0.3299, 0.8092, 0.7841], ["O", 0.2893, 0.19, 0.8046], ["O", 0.8236, 0.1615, 0.5946], ["Zr", 0.9216, 0.7622, 0.8843], ["O", 0.1542, 0.3357, 0.9661], ["Zr", 0.1561, 0.5062, 0.7286], ["Ba", 0.4131, 0.7388, 0.6804], ["O", 0.4278, 0.8352, 0.6342], ["Zr", 0.0209, 0.8523, 0.9488], ["Ba", 0.4362, 0.4825, 0.6142], ["O", 0.7559, 0.5942, 0.7498], ["Ba", 0.1338, 0.3599, 0.8006], ["Zr", 0.0959, 0.809, 0.6791], ["Ba", 0.815, 0.2283, 0.9368], ["Zr", 0.1593, 0.2038, 0.9377], ["Ba", 0.0475, 0.1868, 0.6278], ["O", 0.84, 0.2583, 0.7889], ["Ba", 0.5882, 0.6984, 0.8428], ["O", 0.3856, 0.6755, 0.9666], ["N", 0.1735, 0.8355, 0.5953], ["Ba", 0.3789, 0.0794, 0.6272], ["O", 0.2622, 0.9171, 0.8571], ["O", 0.0856, 0.3119, 0.7474], ["O", 0.3766, 0.2545, 0.7217], ["O", 0.0079, 0.7238, 0.9173], ["O", 0.1822, 0.3499, 0.5908], ["N", 0.5982, 0.4405, 0.9729], ["Zr", 0.9968, 0.813, 0.6147], ["O", 0.1141, 0.6663, 0.7077], ["Zr", 0.7475, 0.0418, 0.8009], ["Zr", 0.223, 0.6677, 0.6181], ["O", 0.3177, 0.6318, 0.7517], ["Ba", 0.5606, 0.5751, 0.9347], ["Zr", 0.9571, 0.6664, 0.7391], ["Zr", 0.293, 0.3036, 0.6903], ["O", 0.8289, 0.6617, 0.5931], ["O", 0.9369, 0.0758, 0.8191], ["O", 0.6352, 0.1409, 0.6437], ["O", 0.6499, 0.1826, 0.7385], ["O", 0.6731, 0.8051, 0.697], ["O", 0.6072, 0.8284, 0.7981], ["Ba", 0.5704, 0.3343, 0.7627], ["O", 0.2722, 0.477, 0.6996], ["O", 0.4132, 0.7944, 0.8458], ["N", 0.6719, 0.0062, 0.9768], ["Ba", 0.5456, 0.1609, 0.6921], ["O", 0.5139, 0.0103, 0.5905], ["Ba", 0.3398, 0.09, 0.9014], ["N", 0.939, 0.4413, 0.9637], ["O", 0.3486, 0.6572, 0.5889], ["O", 0.3374, 0.2082, 0.5909]]}, "structure_after_r2scan": {"lattice_angstrom": [[9.228, 5.328, 0.0], [-9.228, 5.328, 0.0], [0.0, 0.0, 49.102]], "sites_fractional": [["Si", 0.0084, 0.5045, 0.5593], ["Si", 0.1715, 0.8369, 0.5603], ["Si", 0.0006, 0.9985, 0.5593], ["Si", 0.166, 0.3327, 0.5581], ["Si", 0.3386, 0.6699, 0.5561], ["Si", 0.3313, 0.1731, 0.5592], ["Si", 0.5019, 0.5006, 0.5483], ["Si", 0.6659, 0.8373, 0.5599], ["Si", 0.5027, 0.0049, 0.5579], ["Si", 0.6661, 0.3358, 0.5593], ["Si", 0.8355, 0.6646, 0.5593], ["Si", 0.8325, 0.1678, 0.5605], ["C", 0.171, 0.6706, 0.5453], ["C", 0.3347, 0.0052, 0.5464], ["C", 0.1639, 0.1656, 0.5454], ["C", 0.334, 0.4998, 0.5439], ["C", 0.5031, 0.8373, 0.5448], ["C", 0.5008, 0.3335, 0.5443], ["C", 0.6698, 0.6702, 0.5464], ["C", 0.8343, 0.0012, 0.5468], ["C", 0.6694, 0.1709, 0.5458], ["C", 0.8367, 0.5009, 0.5465], ["C", 0.0009, 0.8325, 0.5463], ["C", 0.9997, 0.3341, 0.5463], ["Si", 0.1671, 0.6681, 0.5071], ["Si", 0.3327, 0.0004, 0.5076], ["Si", 0.165, 0.1653, 0.5072], ["Si", 0.3322, 0.4993, 0.5055], ["Si", 0.501, 0.835, 0.5069], ["Si", 0.4998, 0.3317, 0.5058], ["Si", 0.6685, 0.6686, 0.5063], ["Si", 0.8334, 0.0009, 0.5078], ["Si", 0.668, 0.1678, 0.5075], ["Si", 0.8348, 0.4999, 0.5076], ["Si", 0.0008, 0.8329, 0.5076], ["Si", 0.9987, 0.3324, 0.5076], ["C", 0.1667, 0.5, 0.4941], ["C", 0.3333, 0.8333, 0.4941], ["C", 0.1667, 1.0, 0.4941], ["C", 0.3333, 0.3333, 0.4941], ["C", 0.5, 0.6667, 0.4941], ["C", 0.5, 0.1667, 0.4941], ["C", 0.6667, 0.5, 0.4941], ["C", 0.8333, 0.8333, 0.4941], ["C", 0.6667, 1.0, 0.4941], ["C", 0.8333, 0.3333, 0.4941], ["C", 0.0, 0.6667, 0.4941], ["C", 0.0, 0.1667, 0.4941], ["Si", 0.1667, 0.5, 0.4556], ["Si", 0.3333, 0.8333, 0.4556], ["Si", 0.1667, 1.0, 0.4556], ["Si", 0.3333, 0.3333, 0.4556], ["Si", 0.5, 0.6667, 0.4556], ["Si", 0.5, 0.1667, 0.4556], ["Si", 0.6667, 0.5, 0.4556], ["Si", 0.8333, 0.8333, 0.4556], ["Si", 0.6667, 1.0, 0.4556], ["Si", 0.8333, 0.3333, 0.4556], ["Si", 0.0, 0.6667, 0.4556], ["Si", 0.0, 0.1667, 0.4556], ["C", 0.1667, 0.6667, 0.4427], ["C", 0.3333, 0.0, 0.4427], ["C", 0.1667, 0.1667, 0.4427], ["C", 0.3333, 0.5, 0.4427], ["C", 0.5, 0.8333, 0.4427], ["C", 0.5, 0.3333, 0.4427], ["C", 0.6667, 0.6667, 0.4427], ["C", 0.8333, 0.0, 0.4427], ["C", 0.6667, 0.1667, 0.4427], ["C", 0.8333, 0.5, 0.4427], ["C", 0.0, 0.8333, 0.4427], ["C", 0.0, 0.3333, 0.4427], ["Si", 0.1667, 0.6667, 0.4043], ["Si", 0.3333, 0.0, 0.4043], ["Si", 0.1667, 0.1667, 0.4043], ["Si", 0.3333, 0.5, 0.4043], ["Si", 0.5, 0.8333, 0.4043], ["Si", 0.5, 0.3333, 0.4043], ["Si", 0.6667, 0.6667, 0.4043], ["Si", 0.8333, 0.0, 0.4043], ["Si", 0.6667, 0.1667, 0.4043], ["Si", 0.8333, 0.5, 0.4043], ["Si", 0.0, 0.8333, 0.4043], ["Si", 0.0, 0.3333, 0.4043], ["C", 1.0, 0.5, 0.3916], ["C", 0.1667, 0.8333, 0.3916], ["C", 0.0, 0.0, 0.3916], ["C", 0.1667, 0.3333, 0.3916], ["C", 0.3333, 0.6667, 0.3916], ["C", 0.3333, 0.1667, 0.3916], ["C", 0.5, 0.5, 0.3916], ["C", 0.6667, 0.8333, 0.3916], ["C", 0.5, 1.0, 0.3916], ["C", 0.6667, 0.3333, 0.3916], ["C", 0.8333, 0.6667, 0.3916], ["C", 0.8333, 0.1667, 0.3916], ["Si", 1.0, 0.5, 0.353], ["Si", 0.1667, 0.8333, 0.353], ["Si", 0.0, 0.0, 0.353], ["Si", 0.1667, 0.3333, 0.353], ["Si", 0.3333, 0.6667, 0.353], ["Si", 0.3333, 0.1667, 0.353], ["Si", 0.5, 0.5, 0.353], ["Si", 0.6667, 0.8333, 0.353], ["Si", 0.5, 1.0, 0.353], ["Si", 0.6667, 0.3333, 0.353], ["Si", 0.8333, 0.6667, 0.353], ["Si", 0.8333, 0.1667, 0.353], ["C", 0.1667, 0.6667, 0.3402], ["C", 0.3333, 0.0, 0.3402], ["C", 0.1667, 0.1667, 0.3402], ["C", 0.3333, 0.5, 0.3402], ["C", 0.5, 0.8333, 0.3402], ["C", 0.5, 0.3333, 0.3402], ["C", 0.6667, 0.6667, 0.3402], ["C", 0.8333, 0.0, 0.3402], ["C", 0.6667, 0.1667, 0.3402], ["C", 0.8333, 0.5, 0.3402], ["C", 0.0, 0.8333, 0.3402], ["C", 0.0, 0.3333, 0.3402], ["H", 0.1667, 0.6667, 0.3184], ["H", 0.3333, 0.0, 0.3184], ["H", 0.1667, 0.1667, 0.3184], ["H", 0.3333, 0.5, 0.3184], ["H", 0.5, 0.8333, 0.3184], ["H", 0.5, 0.3333, 0.3184], ["H", 0.6667, 0.6667, 0.3184], ["H", 0.8333, 0.0, 0.3184], ["H", 0.6667, 0.1667, 0.3184], ["H", 0.8333, 0.5, 0.3184], ["H", 0.0, 0.8333, 0.3184], ["H", 0.0, 0.3333, 0.3184], ["Si", 0.9763, 0.4782, 0.9966], ["Si", 0.176, 0.8268, 0.0002], ["Si", 0.9995, 0.0048, 0.0005], ["Si", 0.1621, 0.3314, 0.9996], ["Si", 0.3445, 0.6632, 0.9985], ["Si", 0.3268, 0.1618, 0.9984], ["Si", 0.5079, 0.484, 0.9998], ["Si", 0.6642, 0.8549, 0.0009], ["Si", 0.5215, 0.0022, 0.0009], ["Si", 0.6523, 0.3546, 0.9987], ["Si", 0.829, 0.6707, 0.9988], ["Si", 0.814, 0.1514, 0.0022], ["C", 0.1645, 0.654, 0.0102], ["C", 0.3402, 0.9988, 0.0103], ["C", 0.1649, 0.1663, 0.0125], ["C", 0.3359, 0.4936, 0.0111], ["C", 0.4942, 0.8294, 0.0151], ["C", 0.4846, 0.3186, 0.0161], ["C", 0.6632, 0.673, 0.0106], ["C", 0.8367, 0.9994, 0.015], ["C", 0.6649, 0.1818, 0.0129], ["C", 0.8288, 0.5057, 0.0122], ["C", 0.0053, 0.8354, 0.0108], ["C", 0.9921, 0.3241, 0.0121], ["Si", 0.1658, 0.6631, 0.0499], ["Si", 0.3361, 0.0007, 0.0504], ["Si", 0.167, 0.1672, 0.051], ["Si", 0.3342, 0.4983, 0.0504], ["Si", 0.4984, 0.8321, 0.0523], ["Si", 0.4968, 0.3301, 0.0525], ["Si", 0.6653, 0.6683, 0.0504], ["Si", 0.8345, 0.9998, 0.0524], ["Si", 0.666, 0.1712, 0.0513], ["Si", 0.8326, 0.5008, 0.0506], ["Si", 0.0011, 0.8333, 0.0506], ["Si", 0.9984, 0.3313, 0.0508], ["C", 0.1667, 0.5, 0.064], ["C", 0.3333, 0.8333, 0.064], ["C", 0.1667, 1.0, 0.064], ["C", 0.3333, 0.3333, 0.064], ["C", 0.5, 0.6667, 0.064], ["C", 0.5, 0.1667, 0.064], ["C", 0.6667, 0.5, 0.064], ["C", 0.8333, 0.8333, 0.064], ["C", 0.6667, 1.0, 0.064], ["C", 0.8333, 0.3333, 0.064], ["C", 0.0, 0.6667, 0.064], ["C", 0.0, 0.1667, 0.064], ["Si", 0.1667, 0.5, 0.1026], ["Si", 0.3333, 0.8333, 0.1026], ["Si", 0.1667, 1.0, 0.1026], ["Si", 0.3333, 0.3333, 0.1026], ["Si", 0.5, 0.6667, 0.1026], ["Si", 0.5, 0.1667, 0.1026], ["Si", 0.6667, 0.5, 0.1026], ["Si", 0.8333, 0.8333, 0.1026], ["Si", 0.6667, 1.0, 0.1026], ["Si", 0.8333, 0.3333, 0.1026], ["Si", 0.0, 0.6667, 0.1026], ["Si", 0.0, 0.1667, 0.1026], ["C", 0.1667, 0.6667, 0.1154], ["C", 0.3333, 0.0, 0.1154], ["C", 0.1667, 0.1667, 0.1154], ["C", 0.3333, 0.5, 0.1154], ["C", 0.5, 0.8333, 0.1154], ["C", 0.5, 0.3333, 0.1154], ["C", 0.6667, 0.6667, 0.1154], ["C", 0.8333, 0.0, 0.1154], ["C", 0.6667, 0.1667, 0.1154], ["C", 0.8333, 0.5, 0.1154], ["C", 0.0, 0.8333, 0.1154], ["C", 0.0, 0.3333, 0.1154], ["Si", 0.1667, 0.6667, 0.1538], ["Si", 0.3333, 0.0, 0.1538], ["Si", 0.1667, 0.1667, 0.1538], ["Si", 0.3333, 0.5, 0.1538], ["Si", 0.5, 0.8333, 0.1538], ["Si", 0.5, 0.3333, 0.1538], ["Si", 0.6667, 0.6667, 0.1538], ["Si", 0.8333, 0.0, 0.1538], ["Si", 0.6667, 0.1667, 0.1538], ["Si", 0.8333, 0.5, 0.1538], ["Si", 0.0, 0.8333, 0.1538], ["Si", 0.0, 0.3333, 0.1538], ["C", 1.0, 0.5, 0.1665], ["C", 0.1667, 0.8333, 0.1665], ["C", 0.0, 0.0, 0.1665], ["C", 0.1667, 0.3333, 0.1665], ["C", 0.3333, 0.6667, 0.1665], ["C", 0.3333, 0.1667, 0.1665], ["C", 0.5, 0.5, 0.1665], ["C", 0.6667, 0.8333, 0.1665], ["C", 0.5, 1.0, 0.1665], ["C", 0.6667, 0.3333, 0.1665], ["C", 0.8333, 0.6667, 0.1665], ["C", 0.8333, 0.1667, 0.1665], ["Si", 1.0, 0.5, 0.2051], ["Si", 0.1667, 0.8333, 0.2051], ["Si", 0.0, 0.0, 0.2051], ["Si", 0.1667, 0.3333, 0.2051], ["Si", 0.3333, 0.6667, 0.2051], ["Si", 0.3333, 0.1667, 0.2051], ["Si", 0.5, 0.5, 0.2051], ["Si", 0.6667, 0.8333, 0.2051], ["Si", 0.5, 1.0, 0.2051], ["Si", 0.6667, 0.3333, 0.2051], ["Si", 0.8333, 0.6667, 0.2051], ["Si", 0.8333, 0.1667, 0.2051], ["C", 0.1667, 0.6667, 0.218], ["C", 0.3333, 0.0, 0.218], ["C", 0.1667, 0.1667, 0.218], ["C", 0.3333, 0.5, 0.218], ["C", 0.5, 0.8333, 0.218], ["C", 0.5, 0.3333, 0.218], ["C", 0.6667, 0.6667, 0.218], ["C", 0.8333, 0.0, 0.218], ["C", 0.6667, 0.1667, 0.218], ["C", 0.8333, 0.5, 0.218], ["C", 0.0, 0.8333, 0.218], ["C", 0.0, 0.3333, 0.218], ["H", 0.1667, 0.6667, 0.2397], ["H", 0.3333, 0.0, 0.2397], ["H", 0.1667, 0.1667, 0.2397], ["H", 0.3333, 0.5, 0.2397], ["H", 0.5, 0.8333, 0.2397], ["H", 0.5, 0.3333, 0.2397], ["H", 0.6667, 0.6667, 0.2397], ["H", 0.8333, 0.0, 0.2397], ["H", 0.6667, 0.1667, 0.2397], ["H", 0.8333, 0.5, 0.2397], ["H", 0.0, 0.8333, 0.2397], ["H", 0.0, 0.3333, 0.2397], ["Zr", 0.4358, 0.2862, 0.8345], ["O", 0.1859, 0.8263, 0.966], ["Ba", 0.8555, 0.4115, 0.8308], ["O", 0.3509, 0.4062, 0.8484], ["O", 0.0308, 0.5187, 0.5925], ["O", 0.0221, 0.7062, 0.856], ["Ba", 0.1144, 0.0486, 0.7442], ["O", 0.9511, 0.4402, 0.7427], ["O", 0.2259, 0.5594, 0.8863], ["N", 0.7034, 0.0422, 0.8713], ["O", 0.8396, 0.1289, 0.7059], ["O", 0.3656, 0.2991, 0.6555], ["O", 0.2989, 0.9302, 0.6807], ["O", 0.1461, 0.591, 0.8224], ["O", 0.0584, 0.0109, 0.8649], ["Ba", 0.826, 0.3909, 0.6258], ["Zr", 0.8606, 0.9728, 0.6838], ["O", 0.5746, 0.0529, 0.8136], ["O", 0.1092, 0.9913, 0.9187], ["O", 0.6492, 0.3436, 0.5917], ["Zr", 0.8604, 0.2066, 0.7453], ["O", 0.3029, 0.1537, 0.9645], ["O", 0.0868, 0.794, 0.7689], ["O", 0.9944, 0.0127, 0.9663], ["O", 0.0014, 0.8953, 0.6549], ["Zr", 0.2112, 0.3661, 0.8814], ["O", 0.797, 0.9972, 0.6481], ["Ba", 0.1616, 0.5924, 0.9385], ["O", 0.5079, 0.1959, 0.8617], ["O", 0.7855, 0.757, 0.8848], ["Ba", 0.6419, 0.7277, 0.747], ["O", 0.2326, 0.53, 0.6419], ["Zr", 0.9116, 0.0878, 0.8657], ["O", 0.8364, 0.0117, 0.7621], ["O", 0.833, 0.7015, 0.9654], ["N", 0.3227, 0.3265, 0.9108], ["Ba", 0.0664, 0.9162, 0.8172], ["Zr", 0.5213, 0.008, 0.853], ["Zr", 0.6393, 0.9832, 0.6195], ["O", 0.6139, 0.4287, 0.8177], ["O", 0.0262, 0.2115, 0.9055], ["Zr", 0.2167, 0.6941, 0.8582], ["O", 0.0024, 0.9853, 0.5932], ["O", 0.0554, 0.684, 0.6439], ["O", 0.6594, 0.8361, 0.593], ["O", 0.9754, 0.804, 0.7134], ["O", 0.0335, 0.2896, 0.8522], ["O", 0.0919, 0.1165, 0.6938], ["Ba", 0.3451, 0.7967, 0.7898], ["O", 0.3001, 0.1696, 0.8051], ["O", 0.8239, 0.1605, 0.5944], ["Zr", 0.9896, 0.8196, 0.8861], ["O", 0.156, 0.3295, 0.9657], ["Zr", 0.1641, 0.4908, 0.7302], ["Ba", 0.4023, 0.7197, 0.6792], ["O", 0.4308, 0.8312, 0.634], ["Zr", 0.0259, 0.8428, 0.9502], ["Ba", 0.4293, 0.4778, 0.6131], ["O", 0.7642, 0.5734, 0.7513], ["Ba", 0.1481, 0.3566, 0.8025], ["Zr", 0.0954, 0.7973, 0.6801], ["Ba", 0.8109, 0.209, 0.9361], ["Zr", 0.164, 0.1969, 0.9379], ["Ba", 0.0587, 0.1922, 0.6279], ["O", 0.8658, 0.2444, 0.7908], ["Ba", 0.6012, 0.691, 0.8432], ["O", 0.3869, 0.6742, 0.9664], ["N", 0.1717, 0.8344, 0.5956], ["Ba", 0.3817, 0.0792, 0.6281], ["O", 0.3089, 0.9051, 0.873], ["O", 0.0955, 0.294, 0.7479], ["O", 0.3929, 0.2343, 0.7207], ["O", 0.0053, 0.7122, 0.9186], ["O", 0.181, 0.3484, 0.5904], ["N", 0.5925, 0.4337, 0.9721], ["Zr", 0.9968, 0.8143, 0.6153], ["O", 0.1188, 0.6481, 0.7083], ["Zr", 0.745, 0.0205, 0.7986], ["Zr", 0.2215, 0.6687, 0.6175], ["O", 0.3118, 0.6094, 0.7561], ["Ba", 0.5818, 0.5948, 0.9367], ["Zr", 0.9672, 0.6504, 0.7407], ["Zr", 0.2924, 0.2831, 0.6922], ["O", 0.8317, 0.664, 0.5933], ["O", 0.8807, 0.0085, 0.8254], ["O", 0.6381, 0.1393, 0.6441], ["O", 0.6519, 0.1495, 0.7456], ["O", 0.6781, 0.8147, 0.6977], ["O", 0.6027, 0.807, 0.7951], ["Ba", 0.572, 0.3128, 0.7649], ["O", 0.2872, 0.465, 0.7019], ["O", 0.4216, 0.7869, 0.8425], ["N", 0.6689, 0.0032, 0.9774], ["Ba", 0.5686, 0.1196, 0.6954], ["O", 0.5133, 0.0091, 0.5908], ["Ba", 0.393, 0.1108, 0.9119], ["N", 0.9292, 0.426, 0.9637], ["O", 0.3464, 0.6553, 0.5887], ["O", 0.3358, 0.2043, 0.5913]]}, "definitions": "The barrier for holes is the channel's valence edge less the insulator's, and that for electrons is the insulator's conduction edge less the channel's. By our own rule, the glass's valence edge passes over one filled level for every 20 anions, which in oxides usually puts it 0.2 to 0.7 eV under the highest, and with nitrogen can put it further. Its conduction edge passes over up to as many empty levels that are spread over fewer than ten atoms.", "run_times": ["r²SCAN and HSE06 on the channel's crystal (8 atoms): 8 s on 16 vCPUs (Intel Xeon).", "melt, quench and vibrations of the glass with PET-MAD, 6 runs (97 atoms): 1,529 to 1,583 s each on 4 vCPUs (AMD EPYC).", "r²SCAN relaxation of the glass in the DFT code, 6 runs (97 atoms): 245 to 844 s each on 16 vCPUs (AMD EPYC, Intel Xeon).", "levels of the glass in the DFT code, once with HSE06 and twice with dielectric-dependent PBE0, 6 runs (97 atoms): 289 to 445 s each on 16 vCPUs (AMD EPYC).", "melt and quench of the insulator on the channel with PET-MAD, 10 runs (267 atoms): 1,017 to 1,585 s each on 16 vCPUs (AMD EPYC).", "r²SCAN relaxation of the stack in the DFT code, 10 runs (363 atoms): 269 to 613 s each on 16 vCPUs (AMD EPYC, Intel Xeon)."]}